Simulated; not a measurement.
{"formula": "BaZnSbF", "space_group": "P4/nmm", "property": "electron–phonon coupling and superconductivity", "method": {"name": "An attempt at harmonic phonons and their coupling to the electrons by linear response in PBEsol, with spin–orbit coupling, and then at the isotropic Eliashberg equations, with an assumed μ* of 0.13, the conventional value (arXiv:cond-mat/9604124), which we take at the phonons' root mean square energy", "program": "dft"}, "notes": ["The second relaxation has no spin–orbit coupling.", "It's in PBEsol since we don't run r²SCAN's linear response with spin–orbit coupling."], "caution": "Some of these results are doubtful; see the notes after them.", "structure": {"origin_choice": 2, "cell": {"a": 4.445, "c": 9.798}, "sites": [["Ba", "2c", 0.25, 0.25, 0.351], ["Zn", "2a", 0.75, 0.25, 0], ["Sb", "2c", 0.25, 0.25, 0.8349], ["F", "2b", 0.75, 0.25, 0.5]], "relaxed_in": "r²SCAN", "starting_structure": "a measured one from the Crystallography Open Database"}, "values": {"electron_phonon_coupling_lambda": null, "superconducting_temperature_K": null}, "ground_state": {"method": "r²SCAN", "program": "dft", "energy_above_hull_meV_per_atom": 0, "magnetic_order": "none"}, "notes_on_the_results": {"notes": ["No value is given. It is a semimetal or a poor metal, with a plasma energy of 1.1 eV in PBEsol, whose few carriers depend too much on the functional and the mesh.", "The run's numbers follow all the same. They may be far off.", "The DFT code relaxed the crystal again in PBEsol, where its volume is 3.9% smaller. Linear response gave its harmonic phonons and their coupling to the electrons, with spin–orbit coupling, on a mesh that stands for a supercell 12 Å wide. The electrons' smearing of 0.4 eV, with which the phonons were calculated, can hide a weak charge-density wave. For the sums over the Fermi surface, the phonons and their coupling were interpolated onto a much denser mesh.", "Coupling: λ = 0.48, with 0.07 states per eV per atom at PBEsol's Fermi level. The phonons that couple have a logarithmic mean of 4.3 meV and a root mean square of 9.8 meV, so λ⟨ω²⟩ = 46 meV². That product goes inversely as the mass of the atoms that move, so it weighs light atoms most, and compares the strength of scattering only between crystals of like masses. The highest phonon is 33.1 meV.", "Phonons under 4.5 meV give half of λ. By wavevector, the 2% of the zone that couples most strongly gives half. The three lowest of the 24 branches give 55%. By the atoms that move, Ba gives 0.15, Zn gives 0.11, Sb gives 0.19 and F gives 0.04.", "Transition: the isotropic Eliashberg equations give 0.23 K with an assumed repulsion of μ* = 0.13 at the phonons' root mean square energy, 0.41 K with 0.10 and 0.12 K with 0.16. McMillan's formula gives 0.31 K, and Allen and Dynes's 0.32 K.", "The anisotropic equations, which let the gap vary over the Fermi surface as it can in a clean crystal, and follow the density of states away from the Fermi level, give 0.33 K. At a quarter of that temperature, the middle 90% of the states at the Fermi level have gaps of 0.033 to 0.067 meV, a spread of 79% of their mean. With a transition under 1 K, that spread is unsure, and isn't among the values.", "The coupling makes the electrons 1 + λ = 1.48 times as heavy, and with that their heat capacity over the temperature is γ = 1.00 mJ/(mol K²) per formula unit. The bands alone give a plasma energy of E = 1.1 eV and a Fermi speed of v = 0.40 × 10⁶ m/s, in the mean over directions. Without defects, the London penetration depth is then ħc√(1 + λ)/E = 211 nm. Mitrović's fit gives a superconducting gap of Δ = 0.0355 meV for the isotropic transition, and so a coherence length of ħv/(πΔ(1 + λ)) = 1600 nm.", "With an eighth of the points on the mesh for the Fermi surface, λ comes out 1% higher, and the transition within 0.1 K. The density of states on the mesh for the Fermi surface is 8% above the converged one, so λ is probably about as much too high. The figure that is given for the states at the Fermi level is the converged one, and not the mesh's. The phonons' own mesh wasn't refined. At q = (0, 0, 0.5), q = (0.5, 0, 0.5) and q = (0.5, 0.5, 0.5) in the reciprocal axes of the cell that is given, where a distortion would double the primitive cell, the phonons are merely interpolated, so an instability there could be missed.", "The remaining notes are on the crystal's structure and ground state.", "The ground state's bands, in r²SCAN, touch or overlap only slightly, and that functional can close a real gap."], "on_the_method": {"known_error": "In our tests on 11 heavy superconductors it gave 0.4 to 3.4 times the measured transition temperatures, and typically 0.8 times. Those runs had passed the checks that this one failed."}}, "run_times": {"this_property": ["PBEsol single point, 2 runs (8 atoms): 8 s (75 k-points) and 12 s (486 k-points) on 4 vCPUs (Intel Xeon).", "PBEsol relaxation (8 atoms, 196 k-points, 6 steps): 14 s on 4 vCPUs (Intel Xeon).", "PBEsol+SOC DFPT electron–phonon coupling with its ground state, Boltzmann resistivity and Eliashberg equations (8 atoms, 216 k-points, 8-point q-mesh, 4,096-point fine k- and q-mesh): 1.9 h on 60 vCPUs (Intel Xeon).", "Together these used 115 vCPU-hours."]}}